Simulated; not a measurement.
{"formula": "AgGeSbO5", "space_group": "C2/c", "property": "infrared spectrum", "method": {"name": "r²SCAN, from the harmonic vibrations at Γ and the Born charges", "program": "dft", "known_error": "In our tests of r²SCAN on 200 measured infrared and Raman lines of 41 crystals, half of the frequencies were within 1.6% and nine in ten within 7%, soft ones worst, but no intensity was compared with a measurement."}, "notes": ["By symmetry, the optical modes are 9Ag + 12Bg, seen in Raman spectra alone; and 11Au + 13Bu, seen in infrared spectra alone.", "Only a few kinds of bond are examined in naming a mode's motion, so it may also stretch others.", "The lines are at their harmonic, transverse frequencies. Stability away from Γ wasn't calculated. Intensities are areas, averaged over directions and for a mole of the formula as it's written. A relative one has the largest as 100, and is null where symmetry forbids the line. Brackets give the direction of the field that is absorbed. Only the main shares of the kinetic energy are given.", "The values leave out spin–orbit coupling.", "The remaining notes are on the crystal's structure and ground state.", "r²SCAN puts Cu's and Ag's filled d levels too high, so such a compound's gap is typically 0.8 to 1.5 eV too narrow, and can close."], "caution": "Some of these results are doubtful; see the notes after them.", "structure": {"cell": {"a": 6.84, "b": 8.999, "c": 7.301, "beta": 115.1}, "sites": [["Ag", "4e", 0, 0.3361, 0.25], ["Ge", "4e", 0, 0.6876, 0.25], ["Sb", "4a", 0, 0, 0], ["O", "4e", 0, 0.0754, 0.25], ["O", "8f", 0.1061, 0.2003, 0.6164], ["O", "8f", 0.1964, 0.4319, 0.9195]], "relaxed_in": "r²SCAN", "starting_structure": "a calculated one from the Alexandria database"}, "values": {"infrared_active_lines": 24, "strongest_line_cm-1": 754, "its_intensity_km_per_mol": 939, "total_intensity_km_per_mol": 5344, "highest_polar_longitudinal_frequency_cm-1": 855, "lines": [{"frequency_cm-1": 40, "symmetry": "Bg", "relative_intensity": null, "raman_active": true, "kinetic_energy": "Ag 97%"}, {"frequency_cm-1": 46, "symmetry": "Bu (⊥ b)", "relative_intensity": 1, "raman_active": false, "kinetic_energy": "Ag 71%, Sb 16%"}, {"frequency_cm-1": 66, "symmetry": "Bg", "relative_intensity": null, "raman_active": true, "kinetic_energy": "O 63%, Ge 23%"}, {"frequency_cm-1": 107, "symmetry": "Ag", "relative_intensity": null, "raman_active": true, "kinetic_energy": "Ag 74%, O 18%"}, {"frequency_cm-1": 110, "symmetry": "Bg", "relative_intensity": null, "raman_active": true, "kinetic_energy": "Ag 80%, O 16%"}, {"frequency_cm-1": 114, "symmetry": "Bu (⊥ b)", "relative_intensity": 0, "raman_active": false, "kinetic_energy": "Ag 58%, Sb 19%"}, {"frequency_cm-1": 133, "symmetry": "Au (∥ b)", "relative_intensity": 0, "raman_active": false, "kinetic_energy": "Ag 45%, Sb 33%"}, {"frequency_cm-1": 137, "symmetry": "Bu (⊥ b)", "relative_intensity": 2, "raman_active": false, "kinetic_energy": "Sb 50%, O 33%"}, {"frequency_cm-1": 152, "symmetry": "Bg", "relative_intensity": null, "raman_active": true, "kinetic_energy": "O 83%"}, {"frequency_cm-1": 166, "symmetry": "Au (∥ b)", "relative_intensity": 0, "raman_active": false, "kinetic_energy": "Sb 44%, O 34%, Ag 22%"}, {"frequency_cm-1": 178, "symmetry": "Ag", "relative_intensity": null, "raman_active": true, "kinetic_energy": "O 53%, Ag 24%, Ge 22%"}, {"frequency_cm-1": 193, "symmetry": "Bu (⊥ b)", "relative_intensity": 2, "raman_active": false, "kinetic_energy": "O 50%, Ge 29%, Sb 19%"}, {"frequency_cm-1": 208, "symmetry": "Bg", "relative_intensity": null, "raman_active": true, "kinetic_energy": "Ge 62%, O 35%"}, {"frequency_cm-1": 217, "symmetry": "Bu (⊥ b)", "relative_intensity": 21, "raman_active": false, "kinetic_energy": "O 52%, Sb 31%, Ge 17%"}, {"frequency_cm-1": 238, "symmetry": "Au (∥ b)", "relative_intensity": 24, "raman_active": false, "kinetic_energy": "O 77%, Sb 16%"}, {"frequency_cm-1": 239, "symmetry": "Ag", "relative_intensity": null, "raman_active": true, "kinetic_energy": "O 67%, Ge 33%"}, {"frequency_cm-1": 247, "symmetry": "Bu (⊥ b)", "relative_intensity": 26, "raman_active": false, "kinetic_energy": "O 71%, Ge 19%"}, {"frequency_cm-1": 262, "symmetry": "Au (∥ b)", "relative_intensity": 2, "raman_active": false, "kinetic_energy": "Sb 52%, O 38%"}, {"frequency_cm-1": 267, "symmetry": "Bu (⊥ b)", "relative_intensity": 3, "raman_active": false, "kinetic_energy": "O 77%"}, {"frequency_cm-1": 273, "symmetry": "Bg", "relative_intensity": null, "raman_active": true, "kinetic_energy": "O 63%, Ge 37%"}, {"frequency_cm-1": 290, "symmetry": "Bu (⊥ b)", "relative_intensity": 41, "raman_active": false, "kinetic_energy": "O 54%, Sb 36%"}, {"frequency_cm-1": 294, "symmetry": "Ag", "relative_intensity": null, "raman_active": true, "kinetic_energy": "O 98%"}, {"frequency_cm-1": 295, "symmetry": "Au (∥ b)", "relative_intensity": 8, "raman_active": false, "kinetic_energy": "O 41%, Sb 39%, Ge 20%"}, {"frequency_cm-1": 316, "symmetry": "Bg", "relative_intensity": null, "raman_active": true, "kinetic_energy": "O 90%"}, {"frequency_cm-1": 351, "symmetry": "Au (∥ b)", "relative_intensity": 15, "raman_active": false, "kinetic_energy": "O 77%, Sb 20%"}, {"frequency_cm-1": 388, "symmetry": "Ag", "relative_intensity": null, "raman_active": true, "kinetic_energy": "O 79%, Ge 20%"}, {"frequency_cm-1": 397, "symmetry": "Bu (⊥ b)", "relative_intensity": 23, "raman_active": false, "kinetic_energy": "O 64%, Ge 18%, Sb 17%"}, {"frequency_cm-1": 404, "symmetry": "Bg", "relative_intensity": null, "raman_active": true, "kinetic_energy": "O 83%, Ge 17%"}, {"frequency_cm-1": 421, "symmetry": "Ag", "relative_intensity": null, "raman_active": true, "kinetic_energy": "O 97%"}, {"frequency_cm-1": 422, "symmetry": "Au (∥ b)", "relative_intensity": 2, "raman_active": false, "kinetic_energy": "O 62%, Sb 21%, Ge 17%"}, {"frequency_cm-1": 447, "symmetry": "Au (∥ b)", "relative_intensity": 43, "raman_active": false, "kinetic_energy": "O 66%, Sb 34%"}, {"frequency_cm-1": 490, "symmetry": "Bg", "relative_intensity": null, "raman_active": true, "kinetic_energy": "O 90%"}, {"frequency_cm-1": 491, "symmetry": "Bu (⊥ b)", "relative_intensity": 40, "raman_active": false, "kinetic_energy": "O 68%, Ge 18%"}, {"frequency_cm-1": 494, "symmetry": "Ag", "relative_intensity": null, "raman_active": true, "kinetic_energy": "O 100%"}, {"frequency_cm-1": 496, "symmetry": "Au (∥ b)", "relative_intensity": 0, "raman_active": false, "kinetic_energy": "O 91%"}, {"frequency_cm-1": 671, "symmetry": "Bg", "relative_intensity": null, "raman_active": true, "kinetic_energy": "O 94%"}, {"frequency_cm-1": 715, "symmetry": "Bg", "relative_intensity": null, "raman_active": true, "kinetic_energy": "O 89%", "motion": "stretches Ge–O"}, {"frequency_cm-1": 728, "symmetry": "Bu (⊥ b)", "relative_intensity": 97, "raman_active": false, "kinetic_energy": "O 89%", "motion": "stretches Ge–O"}, {"frequency_cm-1": 728, "symmetry": "Ag", "relative_intensity": null, "raman_active": true, "kinetic_energy": "O 88%", "motion": "stretches Ge–O"}, {"frequency_cm-1": 748, "symmetry": "Au (∥ b)", "relative_intensity": 100, "raman_active": false, "kinetic_energy": "O 88%", "motion": "stretches Ge–O"}, {"frequency_cm-1": 754, "symmetry": "Bu (⊥ b)", "relative_intensity": 100, "raman_active": false, "kinetic_energy": "O 90%", "motion": "stretches Ge–O"}, {"frequency_cm-1": 788, "symmetry": "Bu (⊥ b)", "relative_intensity": 17, "raman_active": false, "kinetic_energy": "O 92%", "motion": "stretches Ge–O"}, {"frequency_cm-1": 841, "symmetry": "Au (∥ b)", "relative_intensity": 0, "raman_active": false, "kinetic_energy": "O 97%", "motion": "stretches Ge–O"}, {"frequency_cm-1": 847, "symmetry": "Ag", "relative_intensity": null, "raman_active": true, "kinetic_energy": "O 100%", "motion": "stretches Ge–O"}, {"frequency_cm-1": 864, "symmetry": "Bg", "relative_intensity": null, "raman_active": true, "kinetic_energy": "O 94%", "motion": "stretches Ge–O"}]}, "ground_state": {"method": "r²SCAN", "program": "dft", "energy_above_hull_meV_per_atom": 17, "magnetic_order": "none"}, "notes_on_the_results": {"notes": ["The second strongest line, at 748 cm⁻¹, is 100% as strong as the strongest, so a small error could make them change places.", "The Born charges, as means over directions and each element's atoms, are 1.33 for Ag, 3.56 for Ge, 5.05 for Sb and −1.99 for O. A line's dipole needn't follow from the mean Born charges, since their principal values run from −3.25 to −1.24 for O."]}, "run_times": {"this_property": ["r²SCAN DFPT Γ-point phonons, permittivity and Born charges with their ground state (16 atoms, 120 k-points, further k-points of its own for the field's response): 1.9 min on 16 vCPUs (AMD EPYC)."]}}